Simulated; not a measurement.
{"formula": "FeHgAsO", "space_group": "P4/nmm", "property": "relaxed structure and formation energy", "method": {"name": "r²SCAN", "program": "our DFT code", "known_error": "On magnetic metals in our tests, it missed measured formation enthalpies by 0.08 eV per atom and volumes by 2% on average. Its competing phases and elements may have used any of our builds. Put on one zero, their energies agreed within 0.13 meV per atom in nine of ten, but about one magnetic run in fifty ended in another state."}, "notes": ["A learned potential took the relaxation's first steps, and DFT finished it. No distortion of lower symmetry was looked for, except any that an order of spins or orbitals brings, so the crystal may be unstable against one.", "The values with spin–orbit coupling rest on a further run, with no atom moved and the spins started along c. All the others leave it out. In our tests on six compounds, our DFT code and VASP differed by 0.01 eV per atom on average in the coupling's effect on the formation energy.", "The hull is built from a list of measured and predicted phases of these elements, in the same method. Most of those were relaxed by a learned potential and then loosely by DFT, which in a few left the potential's cell as it was.", "In our tests the cohesive energies of 22 transition metals missed by 0.4 eV per atom on average, and a compound carries its elements' errors in proportion.", "Our list of phases has no other structure of this formula, so none was compared.", "r²SCAN can give a metal moments that are too large, or that the real one lacks, and can choose the wrong order."], "caution": "Some of these results are doubtful; see the notes after them.", "values": {"formation_energy_eV_per_atom": -0.349, "energy_above_hull_meV_per_atom": 393, "cohesive_energy_eV_per_atom": 3.06, "band_gap_eV": 0.0, "states_at_fermi_level_per_eV_per_atom": 0.11, "unenhanced_sommerfeld_coefficient_mJ_per_K2_per_mol_of_atoms": 0.26, "density_g_per_cm3": 7.48, "volume_Å3_per_atom": 19.28, "magnetic_order": "antiferromagnetic", "kind_of_order_is_decided_in_this_method": true, "net_moment_μB_per_formula_unit": 0.0, "formation_energy_with_spin_orbit_eV_per_atom": -0.368, "band_gap_with_spin_orbit_eV": 0.0, "states_at_fermi_level_with_spin_orbit_per_eV_per_atom": 0.12, "dimensions_of_bonding": 3, "is_polar": false, "nearest_neighbours_Å": {"Fe–O": 2.08, "Fe–As": 2.39, "Hg–As": 2.73}, "neighbours": {"Fe": "4 O at 2.08 Å and 1 As at 2.39 Å [FeO₄As square pyramid]", "Hg": "4 As at 2.73 Å and 4 Hg at 2.86 Å [HgAs₄ tetrahedron, angles 96 to 117°]", "As": "1 Fe at 2.39 Å and 4 Hg at 2.73 Å", "O": "4 Fe at 2.08 Å"}, "shortest_distances_of_other_pairs_Å": {"Fe–Fe": 3.02}, "lowest_mixture_of_other_formulas": [{"formula": "Fe3O4", "space_group": "Fd-3m", "share_of_atoms": 0.438, "formation_energy_eV_per_atom": -1.639, "structure_is_from": "the Materials Project"}, {"formula": "Hg", "share_of_atoms": 0.25}, {"formula": "FeAs2", "space_group": "Pnnm", "share_of_atoms": 0.188, "formation_energy_eV_per_atom": -0.134, "structure_is_from": "the Materials Project"}, {"formula": "As", "share_of_atoms": 0.125}], "energy_above_that_mixture_meV_per_atom": 393}, "structure": {"origin_choice": 2, "cell": {"a": 4.05, "c": 9.402}, "sites": [["Fe", "2c", 0.25, 0.25, 0.4494], ["Hg", "2a", 0.75, 0.25, 0], ["As", "2c", 0.25, 0.25, 0.195], ["O", "2b", 0.75, 0.25, 0.5]], "relaxed_in": "r²SCAN", "before_relaxation": {"source": "a calculated one from the Open Quantum Materials Database", "space_group": "P4/nmm", "origin_choice": 2, "cell": {"a": 4.11, "c": 9.748}, "sites": [["Fe", "2c", 0.25, 0.25, 0.4665], ["Hg", "2a", 0.75, 0.25, 0], ["As", "2c", 0.25, 0.25, 0.1895], ["O", "2b", 0.75, 0.25, 0.5]]}}, "notes_on_the_results": {"notes": ["The states at the Fermi level are averaged over about 0.1 eV. Its bands overlap so little that this average may be what gives it most of them, so they and the Sommerfeld coefficient are only rough.", "Through its 1 As and 4 O, Fe shares edges with 4 Fe, and corners with 4 Fe (Fe–O–Fe 154°) and 4 Hg. Through its 4 As, Hg shares edges with 4 Hg, and corners with 4 Fe and 4 Hg (Hg–As–Hg 96°).", "The formation energy is relative to ferromagnetic bcc Fe, solid Hg, black As (not its usual form) and O₂ molecules.", "In its magnetic order, a distortion strains the crystal by up to 0.4%, which is averaged out in the structure that is given.", "Any gap is under 0.05 eV, as the valence and conduction bands touch or nearly do.", "With spin–orbit coupling any gap is at most 0.04 eV.", "Its bands, in r²SCAN, touch or overlap only slightly, and that functional can close a real gap."]}, "run_times": {"relaxation_and_ground_state": ["The learned potential PET-OMat, first guess at the structure, which DFT may not use (8 atoms): 11 s on 4 vCPUs (AMD EPYC).", "Our DFT code, r²SCAN single point, 10 runs: from 10 s (8 atoms, 196 k-points, light settings) to 35 s (8 atoms, 576 k-points, spin-polarised) on 4 vCPUs (Intel Xeon), summing to 3.5 min.", "Our DFT code, r²SCAN single point, 8 runs (spin-polarised): from 10 s (16 atoms, 108 k-points, light settings) to 30 s (32 atoms, 54 k-points, light settings) on 16 vCPUs (Intel Xeon), summing to 2.5 min.", "Our DFT code, r²SCAN relaxation, 5 runs (spin-polarised): from 21 s (8 atoms, 256 k-points, 2 steps) to 82 s (32 atoms, 64 k-points, 5 steps) on 16 vCPUs (Intel Xeon), summing to 3.2 min.", "Our DFT code, r²SCAN single point, 4 runs (spin-polarised, light settings): from 48 s (8 atoms, 196 k-points) to 2.4 min (16 atoms, 98 k-points) on 4 vCPUs (Intel Xeon), summing to 5.2 min.", "Our DFT code, r²SCAN single point with band energies, 2 runs (16 atoms, 294 k-points, spin-polarised): 23 s (bands at 8 k-points) and 66 s (bands at 144 k-points) on 16 vCPUs (Intel Xeon).", "Our DFT code, r²SCAN single point with density of states (16 atoms, 75 k-points, 600-point k-mesh for the density of states, spin-polarised): 66 s on 16 vCPUs (Intel Xeon).", "Our DFT code, r²SCAN+SOC single point with density of states (16 atoms, 75 k-points, 600-point k-mesh for the density of states): 13 min on 16 vCPUs (Intel Xeon).", "Our DFT code, r²SCAN+SOC single point with band energies (16 atoms, 75 k-points, bands at 16 k-points): 62 s on 16 vCPUs (Intel Xeon).", "Together these used 6.5 vCPU-hours."]}}